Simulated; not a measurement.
{"material": "amorphous SiO₂/largely crystalline HfO₂ with an oxide layer of 50% Tm and 50% Zr", "family": "dipole layers between amorphous silica and largely crystalline hafnia", "design": {"dopant": "Tm", "codopant": "Zr", "share": 50}, "added_cations_1e14_per_cm2": {"Tm": 3.63, "Zr": 3.63}, "method": "Learned potentials made this structure. NEP89 quenched the two films, and PET-MAD relaxed them, and then, with every mass set to 25 u, melted the middle of the stack at 5000 K, held it at 3200 K for 4.5 ps, cooled it to 1400 K in 9 ps and then to 100 K, and relaxed it. r²SCAN in our DFT code at 500 eV (PAW, Γ point, dipole correction) then relaxed it for up to 12 steps, towards 0.12 eV/Å. Atoms tagged 0 stayed where the potentials put them, and those tagged 2 moved as one body. The undoped stacks' and crystalline oxides' values were calculated beforehand in our DFT code, with the same PAW files. A threshold shift is the vacuum step of a blank, which is the same stack with a layer of HfO₂, less this stack's. The learned potential is poor for open 4f shells, so it melted Lu in place of Tm, and only the DFT relaxation tells the two apart. There Tm is trivalent, with its 4f electrons held in the core, so their levels are left out of the gap.", "check_against_measurements": "This method missed its check: for six elements, differences between mean shifts were 0.32 V off, where 0.25 was allowed and predicting no change gives 0.44. That supports a large change's direction, and not its size. The other quantities are unchecked. No measured shift was compared for Tm. No measured shift was compared for Zr.", "limits": "There is no silicon channel, gate metal or fixed charge, and the layer was put at the interface by hand. The potentials have no explicit long-range electrostatics. PET-MAD's energies favour large dipoles more than r²SCAN's do, so it probably exaggerates differences between layers. The slab's free faces can set its gap. The melt's height is fixed by an assumed volume for each oxide, which the added thickness mostly repeats.", "note": "This is one small glass. Its step scatters from glass to glass by 0.6 to 1.2 V, depending on the layer, so only the mean of many is a prediction. A state's shares are as our DFT code divides it among the atoms, and another division would give other shares.", "caution": "Some of these results are doubtful; see the notes after them.", "zero_of_the_shifts": "The blank only adds HfO₂ to HfO₂, which should shift nothing, yet its vacuum step lies 0.26 ± 0.05 V from that of the stack with no layer, for an unknown cause. So the zero of these shifts is unsure by about that much, and those from the blank were mostly more negative than the measured ones. This layer's mean shift is negative from the blank and positive from the stack with no layer, so the calculation doesn't show which way it moves a threshold.", "threshold_shift_of_all_cells_V": {"mean": -0.135, "standard_error": 0.071, "cells": 128, "mean_from_the_stack_with_no_layer": 0.13}, "r2SCAN": {"vacuum_step_hafnia_less_silica_eV": -0.414, "slab_gap_eV": 4.353, "highest_filled_state_shares": {"O": 0.95, "Si": 0.0, "Hf": 0.04, "Zr": 0.0, "Tm": 0.0}, "lowest_empty_state_shares": {"O": 0.55, "Si": 0.17, "Hf": 0.11, "Zr": 0.15, "Tm": 0.03}, "threshold_shift_V": -1.003, "largest_force_left_eV_per_angstrom": 0.079, "dopants": {"Tm": {"effective_coordination_number": 5.08, "oxygen_bond_angstrom": 2.203, "share_of_its_oxygens_on_Si": 0.38, "share_of_its_oxygens_on_Hf": 0.76}, "Zr": {"effective_coordination_number": 5.24, "oxygen_bond_angstrom": 2.072, "share_of_its_oxygens_on_Si": 0.16, "share_of_its_oxygens_on_Hf": 0.79}}, "Si_O_Si_bridges": 41, "oxygens_on_one_Si": 13, "O_O_bonds": 0}, "structure_from_the_learned_potentials": {"cell_angstrom": [10.5, 10.5, 29.0], "elements": "O O O O O O Si O O O O O Si Si O O Si O O Si O O Si Si O O O Si O Si Si O O O O O Si O O O Si O O Si Si Si O Si Si Si Si Si O O Si Si O O O O O Si O O Si O O O O O O O Hf O Hf Hf O Hf Hf Hf O Hf O O O O O O O Hf Hf O Hf Hf O O O O Hf O O O Hf O O O O Hf O O O O O Hf O O O Hf Hf Hf O Hf O O O Hf Hf O O O O O O O O O O Hf Hf O O O Hf O O Zr Zr O O O Tm Tm O Tm O O O O O Zr O Zr O O Tm O", "tags": "1101110100001111010000111111010101100110101000101111100111111001100000012111212122221221212121112122112121121112211121111222212211221222212111221111111111111111111111", "positions_angstrom": [[9.038, 1.069, 15.912], [4.192, 3.347, 15.613], [5.738, 10.232, 6.182], [2.656, 7.678, 11.258], [2.135, 2.877, 14.145], [4.768, 3.092, 8.831], [6.43, 6.566, 7.41], [3.468, 5.024, 13.158], [1.25, 0.537, 7.295], [0.655, 1.933, 5.175], [3.642, 8.702, 6.62], [6.142, 5.999, 8.932], [8.531, 4.834, 14.103], [3.894, 6.751, 10.396], [10.061, 1.325, 8.985], [2.562, 0.416, 12.371], [0.728, 7.141, 7.811], [2.326, 1.96, 9.237], [9.621, 7.134, 5.264], [8.644, 1.46, 8.149], [10.139, 5.967, 7.569], [3.02, 0.403, 5.502], [5.397, 4.488, 9.563], [0.938, 0.338, 12.227], [10.42, 3.876, 18.065], [0.257, 1.765, 11.871], [0.824, 9.682, 11.024], [2.503, 3.809, 12.833], [0.461, 9.756, 5.069], [3.855, 7.951, 12.686], [0.999, 1.764, 8.332], [4.015, 5.161, 10.159], [2.16, 6.698, 7.159], [0.963, 7.473, 9.385], [6.474, 3.955, 10.646], [4.944, 6.432, 6.696], [1.363, 0.512, 5.678], [7.762, 2.535, 8.966], [8.176, 8.668, 12.175], [7.773, 0.113, 7.923], [3.94, 1.66, 9.109], [8.379, 9.39, 5.753], [9.545, 3.633, 13.602], [7.14, 9.61, 6.81], [4.124, 10.233, 6.559], [3.674, 7.267, 7.331], [7.508, 1.485, 11.356], [10.28, 2.947, 6.159], [0.998, 8.087, 10.875], [9.117, 7.497, 12.742], [2.91, 2.272, 15.449], [7.721, 2.853, 10.571], [5.098, 1.127, 13.025], [0.056, 8.493, 7.216], [9.87, 8.713, 5.763], [3.866, 1.332, 12.017], [1.847, 1.915, 16.627], [0.194, 10.359, 13.55], [4.177, 2.292, 18.063], [9.105, 3.602, 11.029], [3.353, 2.839, 11.83], [9.252, 5.818, 6.212], [8.962, 2.128, 6.697], [4.856, 7.087, 11.668], [10.233, 3.288, 12.162], [9.746, 4.379, 5.568], [3.961, 7.389, 8.926], [6.796, 8.162, 7.473], [7.65, 5.815, 6.618], [4.055, 0.388, 8.053], [0.745, 3.134, 7.475], [4.461, 0.961, 10.506], [5.14, 6.702, 22.4], [8.746, 1.779, 20.353], [4.816, 4.15, 17.384], [5.212, 10.344, 14.829], [5.14, 2.818, 23.874], [6.821, 8.768, 19.934], [3.39, 4.114, 23.504], [1.347, 0.163, 17.51], [1.64, 2.818, 23.876], [6.892, 9.365, 23.501], [10.39, 0.335, 22.115], [6.89, 2.864, 21.919], [3.586, 0.817, 15.237], [5.143, 8.07, 23.872], [5.14, 0.01, 23.926], [1.152, 9.37, 19.271], [3.388, 2.863, 21.919], [2.991, 8.491, 19.603], [3.39, 9.364, 23.501], [8.411, 6.929, 20.331], [6.888, 4.114, 23.504], [0.039, 2.681, 19.696], [3.256, 4.63, 18.381], [1.803, 1.637, 20.081], [3.39, 0.336, 22.112], [2.941, 7.596, 13.92], [8.638, 6.7, 22.402], [10.394, 8.114, 21.915], [7.332, 2.295, 17.768], [8.758, 9.37, 19.324], [10.391, 9.362, 23.503], [1.115, 8.992, 16.302], [3.392, 5.586, 22.115], [7.128, 4.136, 14.459], [5.527, 4.112, 19.493], [1.64, 6.7, 22.399], [6.445, 6.815, 14.685], [1.517, 4.105, 20.096], [6.627, 5.246, 17.372], [8.641, 8.069, 23.873], [8.64, 0.011, 23.931], [6.947, 2.515, 19.776], [10.079, 6.912, 18.149], [5.417, 6.86, 20.334], [10.391, 2.862, 21.922], [10.024, 7.287, 16.158], [10.174, 8.069, 19.79], [3.288, 3.093, 19.837], [4.814, 9.188, 12.997], [5.142, 1.451, 22.401], [3.392, 8.113, 21.917], [1.64, 5.26, 23.927], [5.14, 5.26, 23.928], [6.854, 5.765, 19.427], [1.64, 1.45, 22.403], [8.642, 2.819, 23.876], [6.839, 7.62, 18.292], [8.16, 4.204, 19.405], [8.637, 5.26, 23.93], [6.889, 5.586, 22.114], [1.558, 6.985, 20.238], [6.894, 8.114, 21.916], [1.64, 8.068, 23.87], [6.893, 0.338, 22.113], [1.641, 0.009, 23.929], [4.971, 0.473, 18.353], [10.389, 4.114, 23.505], [6.842, 0.286, 19.207], [5.03, 1.675, 20.299], [4.876, 9.358, 19.722], [8.642, 1.451, 22.405], [10.388, 5.586, 22.116], [6.094, 0.095, 16.694], [2.712, 7.655, 15.998], [9.045, 10.079, 14.661], [7.145, 10.346, 14.075], [4.398, 5.92, 16.155], [1.09, 4.199, 12.101], [1.359, 5.54, 18.468], [5.221, 5.05, 14.274], [9.611, 7.951, 14.25], [8.536, 3.94, 17.156], [4.577, 8.647, 15.838], [10.208, 1.042, 18.309], [8.53, 5.99, 12.945], [3.178, 10.11, 18.087], [1.268, 6.28, 16.17], [5.938, 7.239, 16.432], [3.032, 7.366, 18.017], [8.341, 0.306, 17.686], [9.086, 5.485, 15.559], [8.783, 9.034, 16.482], [6.688, 10.225, 12.021], [10.48, 7.32, 11.828]]}, "structure_after_r2SCAN": {"cell_angstrom": [10.5, 10.5, 29.0], "elements": "O O O O O O Si O O O O O Si Si O O Si O O Si O O Si Si O O O Si O Si Si O O O O O Si O O O Si O O Si Si Si O Si Si Si Si Si O O Si Si O O O O O Si O O Si O O O O O O O Hf O Hf Hf O Hf Hf Hf O Hf O O O O O O O Hf Hf O Hf Hf O O O O Hf O O O Hf O O O O Hf O O O O O Hf O O O Hf Hf Hf O Hf O O O Hf Hf O O O O O O O O O O Hf Hf O O O Hf O O Zr Zr O O O Tm Tm O Tm O O O O O Zr O Zr O O Tm O", "tags": "1101110100001111010000111111010101100110101000101111100111111001100000012111212122221221212121112122112121121112211121111222212211221222212111221111111111111111111111", "positions_angstrom": [[8.899, 1.302, 15.771], [4.114, 3.501, 15.456], [5.738, 10.232, 6.182], [2.65, 7.726, 11.217], [2.081, 3.013, 13.975], [4.758, 3.122, 8.784], [6.43, 6.566, 7.41], [3.419, 5.173, 13.003], [1.25, 0.537, 7.295], [0.655, 1.933, 5.175], [3.642, 8.702, 6.62], [6.142, 5.999, 8.932], [8.548, 4.965, 13.983], [3.879, 6.766, 10.4], [10.058, 1.32, 8.975], [2.557, 0.554, 12.307], [0.728, 7.141, 7.811], [2.332, 1.964, 9.219], [9.621, 7.134, 5.264], [8.644, 1.46, 8.149], [10.139, 5.967, 7.569], [3.02, 0.403, 5.502], [5.381, 4.506, 9.545], [0.94, 0.446, 12.14], [10.261, 4.102, 17.913], [0.263, 1.867, 11.747], [0.868, 9.766, 10.951], [2.486, 3.935, 12.674], [0.461, 9.756, 5.069], [3.836, 8.044, 12.624], [0.999, 1.764, 8.332], [4.008, 5.181, 10.146], [2.16, 6.698, 7.159], [0.963, 7.496, 9.371], [6.449, 3.962, 10.628], [4.944, 6.432, 6.696], [1.363, 0.512, 5.678], [7.744, 2.547, 8.926], [8.089, 8.685, 11.893], [7.773, 0.113, 7.923], [3.948, 1.686, 9.08], [8.379, 9.39, 5.753], [9.58, 3.779, 13.474], [7.14, 9.61, 6.81], [4.124, 10.233, 6.559], [3.674, 7.267, 7.331], [7.542, 1.531, 11.319], [10.28, 2.947, 6.159], [1.001, 8.163, 10.839], [9.036, 7.609, 12.605], [2.838, 2.418, 15.296], [7.72, 2.894, 10.525], [5.111, 1.272, 12.962], [0.056, 8.493, 7.216], [9.87, 8.713, 5.763], [3.872, 1.443, 11.963], [1.742, 2.081, 16.446], [0.172, 10.478, 13.45], [4.037, 2.487, 17.9], [9.094, 3.68, 10.918], [3.396, 2.956, 11.728], [9.252, 5.818, 6.212], [8.962, 2.128, 6.697], [4.852, 7.144, 11.645], [10.245, 3.393, 12.033], [9.746, 4.379, 5.568], [3.961, 7.389, 8.926], [6.796, 8.162, 7.473], [7.65, 5.815, 6.618], [4.055, 0.388, 8.053], [0.745, 3.134, 7.475], [4.487, 1.005, 10.474], [4.957, 6.952, 22.243], [8.571, 1.999, 20.194], [4.677, 4.344, 17.246], [5.177, 10.503, 14.723], [4.956, 3.068, 23.716], [6.652, 8.979, 19.772], [3.206, 4.364, 23.346], [1.19, 0.367, 17.368], [1.457, 3.068, 23.718], [6.708, 9.615, 23.344], [10.207, 0.585, 21.958], [6.706, 3.114, 21.762], [3.532, 0.97, 15.1], [4.959, 8.32, 23.714], [4.956, 0.26, 23.768], [0.991, 9.588, 19.105], [3.205, 3.113, 21.761], [2.838, 8.707, 19.462], [3.207, 9.614, 23.344], [8.235, 7.177, 20.171], [6.704, 4.364, 23.346], [-0.141, 2.918, 19.536], [3.089, 4.799, 18.2], [1.635, 1.856, 19.905], [3.207, 0.586, 21.954], [2.891, 7.74, 13.842], [8.455, 6.95, 22.244], [10.21, 8.364, 21.757], [7.179, 2.514, 17.63], [8.599, 9.596, 19.161], [10.207, 9.612, 23.345], [1.004, 9.188, 16.144], [3.208, 5.836, 21.957], [7.175, 4.241, 14.424], [5.369, 4.344, 19.324], [1.456, 6.95, 22.242], [6.341, 6.912, 14.462], [1.35, 4.328, 19.956], [6.52, 5.437, 17.211], [8.457, 8.319, 23.715], [8.456, 0.261, 23.773], [6.782, 2.746, 19.626], [9.942, 7.136, 17.991], [5.261, 7.089, 20.169], [10.208, 3.112, 21.764], [9.964, 7.505, 16.01], [10.011, 8.299, 19.633], [3.113, 3.298, 19.679], [4.75, 9.324, 12.858], [4.958, 1.701, 22.243], [3.208, 8.363, 21.759], [1.456, 5.51, 23.769], [4.956, 5.51, 23.77], [6.704, 5.984, 19.273], [1.457, 1.7, 22.246], [8.458, 3.069, 23.719], [6.666, 7.837, 18.121], [8.004, 4.427, 19.269], [8.453, 5.51, 23.772], [6.705, 5.836, 21.956], [1.383, 7.219, 20.089], [6.71, 8.364, 21.758], [1.456, 8.318, 23.713], [6.709, 0.588, 21.956], [1.458, 0.259, 23.771], [4.813, 0.677, 18.203], [10.206, 4.364, 23.348], [6.676, 0.502, 19.067], [4.848, 1.901, 20.14], [4.708, 9.586, 19.586], [8.459, 1.701, 22.247], [10.204, 5.836, 21.958], [6.01, 0.317, 16.565], [2.647, 7.869, 15.904], [8.997, 10.288, 14.564], [7.103, 10.367, 13.932], [4.315, 6.084, 16.002], [1.096, 4.3, 11.891], [1.218, 5.757, 18.33], [5.2, 5.121, 14.125], [9.431, 8.136, 14.112], [8.383, 4.131, 16.958], [4.551, 8.805, 15.72], [10.062, 1.275, 18.159], [8.487, 6.085, 12.798], [3.03, 10.289, 17.901], [1.2, 6.504, 16.037], [5.884, 7.361, 16.236], [2.908, 7.547, 17.911], [8.186, 0.526, 17.559], [9.084, 5.672, 15.404], [8.719, 9.257, 16.362], [6.63, 10.256, 11.878], [10.474, 7.431, 11.802]]}, "notes_on_the_results": {"known_limit": "Where our DFT code holds a lanthanide's 4f shell in the core, it uses pslibrary's PAW files with an added f projector. That projector was set by agreement with VASP, so a repeat in VASP isn't wholly independent. "}, "run_times": ["melt and quench of 2 cells with the learned potential PET-MAD, 64 runs (166 atoms): 2,627 to 6,850 s each on 4 vCPUs (AMD EPYC, Intel Xeon).", "r²SCAN relaxation in our DFT code, 128 runs (166 atoms): 137 to 1,995 s each on 16 vCPUs (AMD EPYC, Intel Xeon).", "HSE06 single point in our DFT code, 4 runs (166 atoms): 693 to 1,357 s each on 16 vCPUs (AMD EPYC, Intel Xeon)."]}